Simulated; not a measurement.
{"formula": "EuBS3O12", "space_group": "C2/c", "property": "effective masses", "method": {"name": "r²SCAN without spin–orbit coupling or phonons, as the bare bands' conductivity masses, averaged over each edge's carriers at 300 K", "program": "The DFT code and BoltzTraP2 26.3.1"}, "notes": ["A carrier's mass is the harmonic mean over directions.", "The distance to the next band is the least at one k-point, among the states within 0.1 eV of the edge.", "A density-of-states mass is that of one band with both spins which would hold as many carriers.", "Spin–orbit coupling on its heavy atoms can change the masses markedly.", "The moments are held in their order, which a real crystal may have lost at 300 K. Another order, even of nearly the same energy, can halve or double a heavy mass.", "Values are capped at 50 mₑ. A heavier mass is only rough, and the interpolation's noise can make it far too light.", "Coordinates of k are in the reciprocal axes of the conventional cell.", "The remaining notes are on the crystal's structure and ground state.", "r²SCAN puts Eu's filled 4f levels too high, which narrows the gap of a compound of divalent Eu or closes it, and its volume can be 5% too small. It also binds trivalent Eu too weakly, by about 0.6 eV for each Eu atom beyond its usual error, in our test against measurement.", "Beside the open 4f shell of trivalent Ce, Eu or Yb, the gap in r²SCAN usually opens at the 4f levels, and was 4 to 8 times too narrow in our tests on five oxides.", "r²SCAN can choose the wrong magnetic order, or give one to a crystal that really has none."], "caution": "Some of these results are doubtful; see the notes after them.", "values": {"electron_mass_mₑ": 31, "electron_masses_by_direction_mₑ": {"at 2° from the normal to the ab plane": 17, "along b": 28, "at 2° from a": "over 50"}, "electron_density_of_states_mass_mₑ": 8.9, "effective_density_of_conduction_states_at_300_K_per_cm3": 6.7e+20, "conduction_bottom_at": "zone-boundary point k = (1, 0, 0)", "distance_to_the_next_conduction_band_of_its_spin_eV": 0.0, "distance_to_the_conduction_bottom_of_the_other_spin_eV": 3.97, "hole_mass_mₑ": 35, "hole_masses_by_direction_mₑ": {"normal to the ab plane": 22, "along b": 33, "along a": "over 50"}, "hole_density_of_states_mass_mₑ": 10, "effective_density_of_valence_states_at_300_K_per_cm3": 7.9e+20, "valence_top_at": "zone-boundary point k = (0.5, 0.5, 0)", "distance_to_the_next_valence_band_of_its_spin_eV": 0.0, "distance_to_the_valence_top_of_the_other_spin_eV": 0.08}, "structure": {"cell": {"a": 13.626, "b": 11.512, "c": 11.149, "beta": 93.5}, "sites": [["Eu", "8f", 0.1871, 0.0493, 0.1559], ["B", "8f", -0.0006, 0.3302, 0.9716], ["S", "8f", 0.0775, 0.1506, 0.4194], ["S", "8f", 0.1275, 0.4862, 0.0769], ["S", "8f", 0.1375, 0.2017, 0.8623], ["O", "8f", 0.0213, 0.1208, 0.1261], ["O", "8f", 0.0338, 0.2489, 0.8836], ["O", "8f", 0.0417, 0.4316, 0.5961], ["O", "8f", 0.0776, 0.2778, 0.4624], ["O", "8f", 0.0795, 0.3673, 0.0604], ["O", "8f", 0.111, 0.0795, 0.5215], ["O", "8f", 0.1202, 0.1089, 0.7753], ["O", "8f", 0.1493, 0.1512, 0.328], ["O", "8f", 0.1766, 0.4821, 0.4708], ["O", "8f", 0.1812, 0.16, 0.9769], ["O", "8f", 0.186, 0.4796, 0.1881], ["O", "8f", 0.1938, 0.2973, 0.8152]], "relaxed_in": "r²SCAN", "starting_structure": "a measured one from the Crystallography Open Database"}, "ground_state": {"method": "r²SCAN", "program": "dft", "energy_above_hull_meV_per_atom": 0, "magnetic_order": "ferromagnetic", "kind_of_order_is_decided_in_this_method": false}, "notes_on_the_results": {"notes": ["Electrons, whose edge lies at the zone-boundary point k = (1, 0, 0): 17.2 mₑ at 2° from the normal to the ab plane, 28.4 along b and 210 at 2° from a, with a harmonic mean of 30.6. Their density-of-states mass, that of one band with both spins which would hold as many carriers as all their valleys do, is 8.92 mₑ. At the edge's own wavevector, the next band of its spin lies 0.07 eV higher. Among the states within 0.1 eV of the edge, that vertical distance falls to zero. The other spin's edge lies about 3.97 eV higher.", "Holes, whose edge lies at the zone-boundary point k = (0.5, 0.5, 0): 21.9 mₑ normal to the ab plane, 32.8 along b and 97 along a, with a harmonic mean of 34.7. Their density-of-states mass, that of one band with both spins which would hold as many carriers as all their valleys do, is 10.0 mₑ. At the edge's own wavevector, the next band of its spin lies 0.04 eV lower. Among the states within 0.1 eV of the edge, that vertical distance falls to zero. The other spin's edge lies about 0.08 eV lower.", "The gap of these bands, 0.29 eV, is well under HSE06's, 2.74, so their edges may be other states than the real ones, or have other shapes.", "The remaining notes are on the crystal's structure and ground state.", "Its Eu has a moment of about 6 μB, which marks it as trivalent, or nearly so. The real trivalent ion has no moment in its ground state, since its orbital moment, which is left out here, cancels its spin. r²SCAN also puts its one empty majority-spin 4f level at or just above the Fermi level, which closes any real gap or makes it far too narrow.", "The magnetic order is undecided, since the lowest states are too close to rank with confidence."], "on_the_method": {"known_error": "We have no test on magnets or on bands as narrow as its electrons' and holes', whose masses depend strongly on the functional, and whose real carriers often hop as small polarons."}}, "run_times": {"this_property": ["r²SCAN single point with band energies, 7 runs (68 atoms, 48 k-points, spin-polarised): from 52 s (bands at 1 k-point) to 5.1 min (bands at 160 k-points) on 16 vCPUs, summing to 24 min.", "BoltzTraP2, band interpolation and Boltzmann transport (68 atoms, 33 bands, 114 irreducible k-points): 5 s on 4 vCPUs (AMD EPYC).", "Together these used 6.4 vCPU-hours."]}}